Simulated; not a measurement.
{"formula": "Na2VO2(PO4)", "space_group": "P2_1/c", "property": "electric field gradients and quadrupole couplings", "method": {"name": "r²SCAN", "program": "dft", "known_error": "In our tests on 74 crystals, 83 quadrupole couplings of various elements lay typically 10% from the measured ones, and within 25% four times in five, though small ones can be far off."}, "notes": ["The gradients are for atoms at rest. Vzz is the tensor's principal value of largest size. A coupling is the size of eQVzz/h, for the isotope's tabulated quadrupole moment Q (Stone, IAEA, INDC(NDS)-0833, 2021). A site's number counts its element's sites in the structure's order.", "The remaining notes are on the crystal's structure and ground state.", "In a chromate or an alkali metal's vanadate, the gap in r²SCAN can be too wide, as four were by 15 to 23% in our tests."], "caution": "Some of these results are doubtful; see the notes after them.", "structure": {"cell": {"a": 6.15, "b": 12.471, "c": 8.052, "beta": 119.2}, "sites": [["Na", "4e", 0.1032, 0.1429, 0.4214], ["Na", "4e", 0.258, 0.0762, 0.0683], ["V", "4e", 0.4131, 0.7176, 0.6227], ["P", "4e", 0.2159, 0.6116, 0.8051], ["O", "4e", 0.0793, 0.5067, 0.7443], ["O", "4e", 0.0983, 0.6961, 0.6429], ["O", "4e", 0.2291, 0.6543, 0.9899], ["O", "4e", 0.3129, 0.2259, 0.2619], ["O", "4e", 0.4062, 0.6448, 0.453], ["O", "4e", 0.4815, 0.608, 0.8231]], "relaxed_in": "r²SCAN", "starting_structure": "a measured one from the Crystallography Open Database"}, "values": {"sites": {"Na1": {"Vzz_1e21_V_per_m2": -1.26, "asymmetry": 0.17, "Vzz_axis": "at 19° to its shortest bond (to O)", "isotope": "23Na", "quadrupole_coupling_size_MHz": 3.17, "highest_NQR_line_MHz": 1.59}, "Na2": {"Vzz_1e21_V_per_m2": 0.92, "asymmetry": 0.73, "Vzz_axis": "towards a neighbouring O", "isotope": "23Na", "quadrupole_coupling_size_MHz": 2.31, "highest_NQR_line_MHz": 1.25}, "V": {"Vzz_1e21_V_per_m2": -6.53, "asymmetry": 0.55, "isotope": "51V", "quadrupole_coupling_size_MHz": 8.21, "highest_NQR_line_MHz": 1.7}, "P": {"Vzz_1e21_V_per_m2": -3.22, "asymmetry": 0.55}, "O1": {"Vzz_1e21_V_per_m2": 7.32, "asymmetry": 0.14, "isotope": "17O", "quadrupole_coupling_size_MHz": 4.53, "highest_NQR_line_MHz": 1.35}, "O2": {"Vzz_1e21_V_per_m2": 6.3, "asymmetry": 0.83, "isotope": "17O", "quadrupole_coupling_size_MHz": 3.9, "highest_NQR_line_MHz": 1.06}, "O3": {"Vzz_1e21_V_per_m2": 9.07, "asymmetry": 0.49, "isotope": "17O", "quadrupole_coupling_size_MHz": 5.61, "highest_NQR_line_MHz": 1.61}, "O4": {"Vzz_1e21_V_per_m2": 4.54, "asymmetry": 0.66, "isotope": "17O", "quadrupole_coupling_size_MHz": 2.81, "highest_NQR_line_MHz": 0.786}, "O5": {"Vzz_1e21_V_per_m2": -4.33, "asymmetry": 0.82, "isotope": "17O", "quadrupole_coupling_size_MHz": 2.68, "highest_NQR_line_MHz": 0.73}, "O6": {"Vzz_1e21_V_per_m2": 6.91, "asymmetry": 0.88, "isotope": "17O", "quadrupole_coupling_size_MHz": 4.27, "highest_NQR_line_MHz": 1.15}}}, "ground_state": {"method": "r²SCAN", "program": "dft", "energy_above_hull_meV_per_atom": 0, "magnetic_order": "none"}, "notes_on_the_results": {"notes": ["Where the asymmetry is near 1, Vzz's sign and axis say little."]}, "run_times": {"this_property": ["r²SCAN single point with electric field gradients (40 atoms, 90 k-points): 30 s on 16 vCPUs (AMD EPYC)."]}}